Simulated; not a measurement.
{"formula": "Sr2AlIrO6", "space_group": "Fm-3m", "property": "altermagnetism and spin splitting", "method": {"name": "r²SCAN", "program": "dft", "known_error": "Its classing of a given order agreed with a second analysis for all 137 antiferromagnets in our tests, so it is as sure as the calculated order and structure."}, "notes": ["These values belong to the calculated collinear order, which may well not be the real one, and another order would have others.", "In the calculated order, spins are opposed in half of the Ir–Ir pairs at 5.45 Å and in all at 7.71 Å. The real crystal's pattern can be another.", "The values leave out spin–orbit coupling.", "The remaining notes are on the crystal's structure and ground state.", "Without a U, r²SCAN can turn an insulating oxide or halide with moments into a metal.", "The magnetic orders were compared without spin–orbit coupling, which is strong on Ir, and can change which is lowest.", "r²SCAN can give a metal moments that are too large, or that the real one lacks, and can choose the wrong order."], "caution": "The crystal's structure or ground state is in some doubt; see the notes after the results.", "values": {"is_altermagnet": false, "largest_spin_moment_within_a_sphere_μB": 0.69}, "structure": {"cell": {"a": 7.707}, "sites": [["Sr", "8c", 0.25, 0.25, 0.25], ["Al", "4a", 0, 0, 0], ["Ir", "4b", 0.5, 0.5, 0.5], ["O", "24e", 0.2456, 0, 0]], "relaxed_in": "r²SCAN", "starting_structure": "a calculated one from the Alexandria database"}, "ground_state": {"method": "r²SCAN", "program": "dft", "energy_above_hull_meV_per_atom": 0, "magnetic_order": "antiferromagnetic"}, "notes_on_the_results": {"notes": ["It isn't an altermagnet, since a translation takes one spin's atoms to the other's, which makes the two spins' bands the same at every k-point. None of the orders that were searched is one.", "The remaining notes are on the crystal's structure and ground state.", "The Ir ions lie on a symmetry axis and, by a rough count from the net moment, may have their d level partly filled. Uniform strains that split it led to no clearly lower state, but no run started from a Jahn–Teller distortion that alternates from ion to ion. So r²SCAN could have missed a gap that needs such a distortion, or an order of the orbitals or charges.", "By the formula's charges, its Ir has four 5d electrons, and in an octahedron spin–orbit coupling usually leaves such an ion with no moment (J = 0). So the real crystal may well have no moments on Ir, and no order of them. In our tests K₂OsBr₆ and Ba₂YIrO₆ kept their moments even with the coupling, though both are really non-magnetic (Warzanowski et al., doi:10.1103/PhysRevB.108.125120, 2023; and Hammerath et al., arXiv:1707.06027, 2017)."]}}